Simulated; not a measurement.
{"material": "amorphous SiO₂/largely crystalline HfO₂ with an oxide layer of 50% Ag and 50% Lu, at 10.9×10¹⁴ cations/cm²", "family": "thinner and thicker dipole layers between amorphous silica and largely crystalline hafnia", "design": {"dopant": "Lu", "codopant": "Ag", "share": 50, "cations": 12}, "added_cations_1e14_per_cm2": {"Ag": 5.44, "Lu": 5.44}, "method": "Learned potentials made this structure. NEP89 quenched the two films, and PET-MAD relaxed them, and then, with every mass set to 25 u, melted the middle of the stack at 5000 K, held it at 3200 K for 4.5 ps, cooled it to 1400 K in 9 ps and then to 100 K, and relaxed it. r²SCAN at 500 eV (PAW, Γ point, dipole correction) then relaxed it for up to 12 steps, towards 0.12 eV/Å. Atoms tagged 0 stayed where the potentials put them, and those tagged 2 moved as one body. The undoped stacks' and crystalline oxides' values were calculated beforehand in the DFT code, with the same PAW files. A threshold shift is the vacuum step of a blank, which is the same stack with a layer of HfO₂, less this stack's. The blank's layer has as many cations as this one. What HSE06 adds to the blank is taken from a blank with eight. No cell was tested for whether bonds still join the silica to the hafnia.", "check_against_measurements": "At this dose the method failed its check. With La, Al and Y, mean shifts from the blank were 0.37 V off, where predicting no shift gives 0.29, though the three came out in the measured order. From the stack with no layer, which wasn't the check's zero, they were 0.20 V off. The measured values were interpolated or scaled from other doses, and the other elements and quantities are unchecked at this one. No measured shift was compared for Ag. No measured shift was compared for Lu.", "limits": "There is no silicon channel, gate metal or fixed charge, and the layer was put at the interface by hand. The potentials have no explicit long-range electrostatics. PET-MAD's energies favour large dipoles more than r²SCAN's do, so it probably exaggerates differences between layers. The slab's free faces can set its gap. The melt's height is fixed by an assumed volume for each oxide, which the added thickness mostly repeats.", "note": "This is one small glass. Its step scatters from glass to glass by 0.6 to 1.2 V, depending on the layer, so only the mean of many is a prediction. A state's shares are as the DFT code divides it among the atoms, and another division would give other shares.", "zero_of_the_shifts": "The blank only adds HfO₂ to HfO₂, which should shift nothing, yet its vacuum step lies 0.41 ± 0.05 V from that of the stack with no layer, for an unknown cause. So the zero of these shifts is unsure by about that much, and those from the blank were mostly more negative than the measured ones.", "threshold_shift_of_all_cells_V": {"mean": -1.001, "standard_error": 0.092, "cells": 122, "mean_from_the_stack_with_no_layer": -0.573}, "r2SCAN": {"vacuum_step_hafnia_less_silica_eV": -1.395, "slab_gap_eV": 2.549, "highest_filled_state_shares": {"O": 0.42, "Si": 0.02, "Hf": 0.0, "Ag": 0.55, "Lu": 0.01}, "lowest_empty_state_shares": {"O": 0.43, "Si": 0.04, "Hf": 0.02, "Ag": 0.43, "Lu": 0.08}, "threshold_shift_V": -0.348, "largest_force_left_eV_per_angstrom": 0.095, "dopants": {"Ag": {"effective_coordination_number": 2.47, "oxygen_bond_angstrom": 2.228, "share_of_its_oxygens_on_Si": 0.83, "share_of_its_oxygens_on_Hf": 0.17}, "Lu": {"effective_coordination_number": 5.05, "oxygen_bond_angstrom": 2.169, "share_of_its_oxygens_on_Si": 0.5, "share_of_its_oxygens_on_Hf": 0.54}}, "Si_O_Si_bridges": 39, "oxygens_on_one_Si": 18, "O_O_bonds": 0}, "structure_from_the_learned_potentials": {"cell_angstrom": [10.5, 10.5, 30.0], "elements": "O O O O Si O O Si Si Si O O Si O O O O Si Si O O O O O Si Si O Si O O O O O Si Si Si O Si Si Si Si O O O O O O Si O O O O O O O O O O Si Si Si O O Si O O Si O O O Si O O O O O Hf O O Hf O O O O Hf O O O O O O O Hf O Hf O Hf O O Hf O O Hf Hf Hf Hf O Hf Hf O O Hf O O Hf O O O O O O Hf Hf O Hf O O O O O Hf Hf Hf O O Hf O Hf O O Hf O O O Ag Ag O Lu O Lu Ag Lu O O O Lu Ag O O O Ag O Ag O O O Lu Lu", "tags": "101101000001100010010001011001010111111110001101100101011110111010010001211112222122122111112211122211121112211212122121211121121212222212211222111111111111111111111111", "positions_angstrom": [[1.194, 5.758, 10.992], [8.428, 9.501, 7.55], [1.284, 2.595, 9.706], [9.858, 6.475, 15.858], [6.46, 1.243, 6.074], [0.946, 4.438, 17.257], [7.334, 5.438, 5.791], [0.918, 10.482, 6.588], [5.293, 10.36, 8.318], [8.407, 6.592, 6.249], [3.147, 2.494, 6.157], [0.202, 1.292, 16.529], [8.422, 7.214, 10.679], [2.041, 4.934, 6.127], [6.105, 4.55, 8.04], [6.341, 0.931, 7.666], [5.252, 0.102, 9.919], [0.314, 2.493, 8.4], [7.405, 8.448, 8.246], [1.628, 0.135, 10.318], [0.814, 1.424, 7.31], [8.409, 8.034, 5.418], [5.873, 8.886, 7.857], [4.535, 5.064, 10.364], [0.693, 5.272, 6.995], [5.963, 1.439, 10.549], [5.756, 1.544, 12.148], [3.574, 0.929, 6.202], [9.287, 2.164, 8.794], [5.364, 2.715, 9.773], [3.861, 0.274, 7.678], [5.377, 4.107, 16.768], [2.281, 0.068, 5.69], [0.732, 9.586, 9.417], [1.765, 5.87, 17.52], [2.214, 3.136, 13.445], [6.303, 2.077, 14.698], [0.672, 6.588, 9.737], [9.08, 1.106, 10.035], [7.139, 5.579, 12.825], [9.614, 8.058, 15.895], [7.872, 6.982, 7.741], [10.147, 10.115, 5.639], [5.003, 0.852, 5.404], [7.521, 5.992, 11.283], [1.078, 8.153, 10.027], [0.218, 3.897, 7.659], [6.49, 0.982, 13.498], [7.969, 8.418, 15.769], [9.927, 5.966, 6.224], [1.153, 6.205, 8.222], [9.074, 7.997, 11.914], [7.592, 0.254, 5.413], [2.898, 2.479, 14.775], [3.555, 4.084, 8.167], [7.544, 1.16, 10.396], [3.24, 4.097, 12.628], [3.83, 6.629, 12.442], [1.158, 1.561, 10.969], [6.264, 4.364, 6.409], [4.31, 5.144, 11.987], [9.712, 10.152, 9.663], [9.535, 6.562, 9.71], [4.898, 4.13, 9.081], [10.037, 1.577, 11.292], [6.743, 2.852, 5.959], [3.355, 4.049, 6.542], [1.919, 1.937, 12.327], [0.94, 9.397, 7.792], [4.732, 4.597, 5.853], [8.635, 9.6, 5.941], [7.492, 8.29, 9.854], [4.547, 9.539, 22.781], [8.199, 1.022, 16.989], [5.894, 0.83, 20.363], [8.576, 3.873, 16.868], [9.845, 0.792, 18.268], [7.316, 0.793, 24.541], [2.018, 9.537, 22.575], [0.776, 2.54, 24.163], [7.316, 7.795, 24.552], [5.719, 9.241, 18.676], [7.316, 4.288, 24.547], [4.873, 4.293, 24.589], [4.563, 7.721, 19.32], [4.872, 7.787, 24.592], [4.552, 2.542, 22.776], [5.916, 7.805, 20.774], [8.36, 0.755, 21.016], [5.969, 4.308, 20.51], [3.159, 4.381, 20.947], [5.755, 6.179, 18.767], [6.021, 2.54, 24.17], [9.794, 9.539, 22.784], [6.924, 2.632, 16.694], [3.058, 5.779, 18.677], [7.279, 2.469, 20.445], [4.874, 0.792, 24.592], [7.267, 6.048, 22.592], [6.02, 9.539, 24.173], [5.653, 0.859, 16.925], [3.22, 7.616, 20.902], [9.777, 8.011, 19.264], [0.771, 6.04, 24.166], [2.1, 2.687, 20.381], [1.93, 9.407, 20.482], [8.478, 4.34, 20.814], [3.433, 7.79, 23.06], [6.016, 6.041, 24.173], [0.685, 7.714, 20.752], [8.307, 9.602, 18.902], [8.68, 7.791, 23.074], [2.886, 0.791, 20.805], [7.266, 9.541, 22.588], [7.143, 6.044, 20.442], [4.55, 6.042, 22.773], [10.128, 4.294, 24.594], [0.955, 1.947, 18.913], [2.069, 7.793, 24.539], [8.628, 6.136, 18.962], [9.796, 6.043, 22.78], [1.82, 5.992, 20.479], [7.031, 9.652, 20.505], [3.449, 2.787, 18.806], [3.436, 4.291, 23.058], [6.817, 6.92, 13.707], [6.314, 2.749, 18.625], [2.023, 2.542, 22.575], [8.92, 2.475, 19.122], [2.069, 4.287, 24.532], [4.9, 4.278, 18.759], [3.438, 0.79, 23.058], [8.684, 4.292, 23.072], [10.129, 0.791, 24.592], [9.799, 2.544, 22.78], [0.774, 9.537, 24.165], [8.45, 7.852, 20.895], [8.686, 0.791, 23.07], [2.069, 0.788, 24.529], [0.285, 9.898, 19.52], [9.614, 4.356, 18.829], [2.02, 6.046, 22.579], [10.127, 7.788, 24.596], [7.271, 2.546, 22.586], [3.017, 6.558, 14.381], [9.628, 0.894, 14.731], [10.062, 8.741, 17.286], [1.892, 2.378, 16.935], [3.089, 0.683, 16.931], [4.341, 0.615, 18.7], [4.726, 8.467, 13.034], [9.721, 4.586, 15.191], [5.744, 4.74, 12.688], [8.331, 4.727, 13.537], [7.973, 0.386, 13.338], [4.304, 0.983, 15.313], [0.729, 7.258, 12.806], [5.523, 10.208, 14.005], [10.101, 8.676, 14.456], [3.179, 9.234, 18.96], [5.794, 5.728, 15.396], [2.352, 6.637, 16.295], [10.112, 4.592, 11.966], [0.849, 3.82, 13.982], [0.719, 6.534, 18.607], [0.685, 4.309, 20.174], [8.104, 8.734, 13.592], [7.103, 9.763, 17.131]]}, "structure_after_r2SCAN": {"cell_angstrom": [10.5, 10.5, 30.0], "elements": "O O O O Si O O Si Si Si O O Si O O O O Si Si O O O O O Si Si O Si O O O O O Si Si Si O Si Si Si Si O O O O O O Si O O O O O O O O O O Si Si Si O O Si O O Si O O O Si O O O O O Hf O O Hf O O O O Hf O O O O O O O Hf O Hf O Hf O O Hf O O Hf Hf Hf Hf O Hf Hf O O Hf O O Hf O O O O O O Hf Hf O Hf O O O O O Hf Hf Hf O O Hf O Hf O O Hf O O O Ag Ag O Lu O Lu Ag Lu O O O Lu Ag O O O Ag O Ag O O O Lu Lu", "tags": "101101000001100010010001011001010111111110001101100101011110111010010001211112222122122111112211122211121112211212122121211121121212222212211222111111111111111111111111", "positions_angstrom": [[1.21, 5.732, 10.966], [8.428, 9.501, 7.55], [1.305, 2.598, 9.687], [9.952, 6.477, 15.653], [6.46, 1.243, 6.074], [0.992, 4.408, 17.015], [7.334, 5.438, 5.791], [0.918, 10.482, 6.588], [5.293, 10.36, 8.318], [8.407, 6.592, 6.249], [3.147, 2.494, 6.157], [0.234, 1.282, 16.32], [8.418, 7.158, 10.625], [2.041, 4.934, 6.127], [6.105, 4.55, 8.04], [6.341, 0.931, 7.666], [5.255, 0.09, 9.913], [0.314, 2.493, 8.4], [7.405, 8.448, 8.246], [1.631, 0.122, 10.282], [0.814, 1.424, 7.31], [8.409, 8.034, 5.418], [5.873, 8.886, 7.857], [4.582, 5.121, 10.313], [0.693, 5.272, 6.995], [5.952, 1.431, 10.533], [5.714, 1.448, 12.134], [3.574, 0.929, 6.202], [9.287, 2.164, 8.794], [5.33, 2.715, 9.793], [3.861, 0.274, 7.678], [5.42, 4.096, 16.597], [2.281, 0.068, 5.69], [0.712, 9.576, 9.411], [1.779, 5.845, 17.307], [2.281, 3.136, 13.331], [6.411, 2.079, 14.558], [0.668, 6.577, 9.728], [9.081, 1.115, 10.039], [7.167, 5.533, 12.728], [9.713, 8.06, 15.718], [7.872, 6.982, 7.741], [10.147, 10.115, 5.639], [5.003, 0.852, 5.404], [7.503, 5.927, 11.176], [1.038, 8.144, 10.027], [0.218, 3.897, 7.659], [6.624, 0.96, 13.404], [8.061, 8.375, 15.628], [9.927, 5.966, 6.224], [1.153, 6.205, 8.222], [9.078, 7.904, 11.87], [7.592, 0.254, 5.413], [3.006, 2.516, 14.651], [3.555, 4.084, 8.167], [7.54, 1.198, 10.386], [3.254, 4.114, 12.493], [3.895, 6.661, 12.345], [1.184, 1.549, 10.931], [6.264, 4.364, 6.409], [4.347, 5.166, 11.924], [9.696, 10.151, 9.674], [9.536, 6.51, 9.664], [4.898, 4.13, 9.081], [10.068, 1.59, 11.276], [6.743, 2.852, 5.959], [3.355, 4.049, 6.542], [1.996, 1.896, 12.265], [0.94, 9.397, 7.792], [4.732, 4.597, 5.853], [8.635, 9.6, 5.941], [7.5, 8.279, 9.848], [4.571, 9.49, 22.541], [8.22, 0.994, 16.772], [5.926, 0.778, 20.129], [8.62, 3.868, 16.709], [9.87, 0.739, 18.038], [7.34, 0.744, 24.3], [2.042, 9.488, 22.334], [0.8, 2.49, 23.923], [7.339, 7.746, 24.312], [5.724, 9.206, 18.436], [7.339, 4.239, 24.307], [4.896, 4.244, 24.349], [4.588, 7.683, 19.103], [4.896, 7.738, 24.352], [4.575, 2.492, 22.536], [5.933, 7.776, 20.553], [8.392, 0.694, 20.778], [6.009, 4.268, 20.312], [3.205, 4.332, 20.699], [5.759, 6.13, 18.57], [6.045, 2.491, 23.929], [9.818, 9.49, 22.544], [6.966, 2.627, 16.526], [3.064, 5.71, 18.448], [7.303, 2.411, 20.216], [4.898, 0.743, 24.352], [7.291, 5.999, 22.351], [6.043, 9.49, 23.932], [5.653, 0.879, 16.731], [3.246, 7.566, 20.671], [9.806, 7.97, 19.044], [0.794, 5.991, 23.925], [2.122, 2.642, 20.145], [1.942, 9.362, 20.249], [8.515, 4.299, 20.583], [3.457, 7.74, 22.82], [6.039, 5.991, 23.932], [0.707, 7.667, 20.527], [8.322, 9.543, 18.643], [8.704, 7.742, 22.834], [2.911, 0.742, 20.567], [7.289, 9.492, 22.347], [7.161, 6.007, 20.209], [4.574, 5.993, 22.532], [10.152, 4.244, 24.354], [0.956, 1.907, 18.705], [2.093, 7.744, 24.298], [8.644, 6.097, 18.746], [9.82, 5.994, 22.539], [1.844, 5.947, 20.246], [7.063, 9.606, 20.262], [3.452, 2.729, 18.562], [3.46, 4.242, 22.817], [6.884, 6.888, 13.6], [6.316, 2.712, 18.438], [2.046, 2.493, 22.334], [8.93, 2.424, 18.906], [2.093, 4.238, 24.292], [4.908, 4.228, 18.582], [3.462, 0.741, 22.818], [8.708, 4.243, 22.832], [10.153, 0.742, 24.352], [9.822, 2.494, 22.54], [0.798, 9.488, 23.924], [8.471, 7.818, 20.665], [8.71, 0.742, 22.829], [2.093, 0.739, 24.288], [0.286, 9.865, 19.34], [9.629, 4.305, 18.639], [2.043, 5.997, 22.339], [10.151, 7.739, 24.356], [7.295, 2.496, 22.346], [3.08, 6.611, 14.263], [9.794, 0.874, 14.464], [10.183, 8.74, 17.101], [1.936, 2.346, 16.725], [3.109, 0.62, 16.683], [4.336, 0.559, 18.486], [4.901, 8.426, 12.972], [9.783, 4.564, 15.044], [5.756, 4.714, 12.641], [8.359, 4.658, 13.408], [8.101, 0.424, 13.117], [4.34, 0.917, 15.094], [0.73, 7.2, 12.772], [5.823, 10.096, 14.003], [10.168, 8.724, 14.296], [3.181, 9.178, 18.729], [5.853, 5.759, 15.291], [2.36, 6.688, 16.129], [10.118, 4.536, 11.866], [0.907, 3.785, 13.864], [0.724, 6.473, 18.4], [0.723, 4.261, 19.962], [8.116, 8.753, 13.484], [7.091, 9.753, 16.879]]}, "run_times": ["melt and quench of 2 cells with the learned potential PET-MAD, 64 runs (168 atoms): 2,308 to 5,326 s each on 4 vCPUs (AMD EPYC, Intel Xeon).", "r²SCAN relaxation, 125 runs (168 atoms): 147 to 1,434 s each on 16 vCPUs (AMD EPYC, Intel Xeon).", "HSE06 single point, 4 runs (168 atoms): 546 to 1,213 s each on 16 vCPUs (AMD EPYC, Intel Xeon)."]}